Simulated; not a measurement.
{"formula": "RbLa2CuSe3S", "space_group": "Cmcm", "property": "spin–orbit splittings at the band edges", "method": {"name": "r²SCAN with spin–orbit coupling", "program": "dft", "known_error": "In our tests on 11 semiconductors with no atom heavier than tellurium, r²SCAN's split-off energies were typically 5% under the measured ones (in Carrier and Wei, arXiv:cond-mat/0403409), while its gaps are usually too narrow, and its spin splittings have had only one test against measurement (Sakano et al., arXiv:1205.3005)."}, "notes": ["The bands, and so the gap, were made self-consistent with spin–orbit coupling, with no atom moved.", "The crystal has an inversion, which with time reversal keeps every level twofold, so no band's spins are split.", "Coordinates of k are in the reciprocal axes of the conventional cell.", "The remaining notes are on the crystal's structure and ground state.", "r²SCAN+rVV10 puts Cu's and Ag's filled d levels too high, so such a compound's gap is typically 0.6 to 1.1 eV too narrow, and can close."], "structure": {"cell": {"a": 4.246, "b": 14.645, "c": 14.548}, "sites": [["Rb", "4c", 0, 0.0968, 0.25], ["La", "8f", 0, 0.3645, 0.0651], ["Cu", "4c", 0, 0.8381, 0.25], ["Se", "4a", 0, 0, 0], ["Se", "8f", 0, 0.2664, 0.6173], ["S", "4c", 0, 0.4194, 0.25]], "relaxed_in": "r²SCAN+rVV10", "starting_structure": "a calculated one from the Open Quantum Materials Database"}, "values": {"r²SCAN_gap_without_the_coupling_eV": 1.29, "r²SCAN_gap_with_the_coupling_eV": 1.26, "valence_top_at": "Γ", "conduction_bottom_at": "zone-boundary point k = (0, 1, 0)", "valence_spin_splitting_meV": 0, "valence_spin_splitting_coefficient_α_eV_Å": 0, "conduction_spin_splitting_meV": 0, "conduction_spin_splitting_coefficient_α_eV_Å": 0}, "ground_state": {"method": "r²SCAN+rVV10", "program": "dft", "energy_above_hull_meV_per_atom": 19, "magnetic_order": "none"}, "notes_on_the_results": {"notes": ["Without the coupling, the valence edge at Γ has three levels within 45 meV. With it, the second pair of levels there lies 58 meV lower than the first, and the third 82 meV lower. The closest fit to one threefold level has a split-off energy of 62 meV, with the reverse of the coupling's sign in p orbitals. That doesn't count as a value, since without the coupling another level lies only 226 meV beyond them, and may be among those pairs.", "Without the coupling, the conduction edge isn't a threefold level that lies clear of the other bands, so it gets no split-off energy."]}, "run_times": {"this_property": ["r²SCAN single point, 2 runs (16 atoms): 16 s (24 k-points) and 61 s (80 k-points) on 4 vCPUs (Intel Xeon).", "r²SCAN single point with band energies (16 atoms, 24 k-points, bands at 60 k-points): 26 s on 16 vCPUs (Intel Xeon).", "r²SCAN single point with band energies, 2 runs (16 atoms, 24 k-points): 33 s (bands at 9 k-points) and 71 s (bands at 25 k-points) on 4 vCPUs (Intel Xeon).", "r²SCAN+SOC single point with band energies (16 atoms, 24 k-points, with a search for the band edges over many further k-points): 28 s on 16 vCPUs (Intel Xeon).", "Together these used 26 vCPU-minutes."]}}